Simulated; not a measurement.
{"series": "Capture at the levels of Ca_Al–Zr_Al in α-Al₂O₃", "what_changes": "the charge", "about": "These values are gathered from the members' own records, and the series may have further members that aren't given here. A pair of members is compared in the methods that have both. The methods disagree on it if two put it in opposite orders, each by more than any stated margin, and it's otherwise too close to tell if one is within that margin. Signs are counted likewise. A percentage is null where the mean size is within the margin. Agreement between methods doesn't show that they're right.", "quantities": [{"quantity": "the level above the valence band, in eV", "methods_and_checks": ["DFT, in supercells of 120 to 224 sites, with the screened hybrid HSE06, r²SCAN with 1/ε∞ of exact exchange (DD-r²SCAN), the middle-range hybrid HISS and plain r²SCAN. Each has its own band edges and its own curves, along the line between the two charges' minima. A small v is a vacancy. HSE06's levels passed their lab check, missing 55 measured ones, mostly in Si, Ge and GaN, by 0.13 eV on average (10% of the gap), while HISS's and r²SCAN's failed it. HSE06's differences within a host missed by 0.14 eV, nearly their own mean size, its only three in oxides were about 0.4 eV too shallow, and no gate oxide or silicon nitride was checked."], "members": [{"member": "(+2/+1)", "note": "Its own record has further notes. It's outside the gap in r²SCAN.", "HSE06": 0.34, "DD-r²SCAN": 1.31, "HISS": 0.76, "r²SCAN": -0.23}, {"member": "(+1/0)", "HSE06": 0.69, "DD-r²SCAN": 1.63, "HISS": 1.09, "r²SCAN": 0.1}, {"member": "(0/-1)", "HSE06": 6.56, "DD-r²SCAN": 7.54, "HISS": 7.15, "r²SCAN": 5.79}, {"member": "(-1/-2)", "note": "Its own record has further notes.", "HSE06": 7.71, "DD-r²SCAN": 8.79, "HISS": 8.43, "r²SCAN": 6.9}], "agreement": {"margin": 0.03, "all methods": {"on_each_member's_sign": {"agree": 3}, "on_each_pair's_order": {"agree": 6, "disagree": 0}}, "DD-r²SCAN against HSE06": {"on_each_member's_sign": {"agree": 4, "disagree": 0}, "on_each_pair's_order": {"agree": 6, "disagree": 0}, "mean_difference": 0.992, "mean_absolute_difference_as_percent_of_the_mean_size": 25.9, "mean_absolute_difference_in_changes_between_members_as_percent_of_their_mean_size": 1.5}, "HISS against HSE06": {"on_each_member's_sign": {"agree": 4, "disagree": 0}, "on_each_pair's_order": {"agree": 6, "disagree": 0}, "mean_difference": 0.533, "mean_absolute_difference_as_percent_of_the_mean_size": 13.9, "mean_absolute_difference_in_changes_between_members_as_percent_of_their_mean_size": 4.0}, "r²SCAN against HSE06": {"on_each_member's_sign": {"agree": 3}, "on_each_pair's_order": {"agree": 6, "disagree": 0}, "mean_difference": -0.685, "mean_absolute_difference_as_percent_of_the_mean_size": 17.9, "mean_absolute_difference_in_changes_between_members_as_percent_of_their_mean_size": 3.2}}}, {"quantity": "the mean of the two charges' relaxation energies, in eV", "methods_and_checks": ["DFT, in supercells of 120 to 224 sites, with the screened hybrid HSE06, r²SCAN with 1/ε∞ of exact exchange (DD-r²SCAN), the middle-range hybrid HISS and plain r²SCAN. Each has its own band edges and its own curves, along the line between the two charges' minima. A small v is a vacancy. These missed their lab check: 20 in HSE06, mostly in GaN, were too large by 0.17 eV on average (53% of their mean), as an offset and not a factor, though changes within a host were good to 28%."], "members": [{"member": "(+2/+1)", "note": "Its own record has further notes. HSE06's, HISS's and r²SCAN's rest on an extended curve.", "HSE06": 1.35, "DD-r²SCAN": 1.68, "HISS": 1.72, "r²SCAN": 0.73}, {"member": "(+1/0)", "note": "HSE06's and r²SCAN's rest on an extended curve.", "HSE06": 1.44, "DD-r²SCAN": 1.69, "HISS": 1.68, "r²SCAN": 0.99}, {"member": "(0/-1)", "HSE06": 1.19, "DD-r²SCAN": 1.26, "HISS": 1.25, "r²SCAN": 1.18}, {"member": "(-1/-2)", "note": "Its own record has further notes.", "HSE06": 1.12, "DD-r²SCAN": 1.18, "HISS": 1.17, "r²SCAN": 1.1}], "agreement": {"margin": 0.03, "all methods": {"on_each_member's_sign": {"agree": 4, "disagree": 0}, "on_each_pair's_order": {"disagree": 5}}, "DD-r²SCAN against HSE06": {"on_each_member's_sign": {"agree": 4, "disagree": 0}, "on_each_pair's_order": {"agree": 5, "disagree": 0}, "mean_difference": 0.177, "mean_absolute_difference_as_percent_of_the_mean_size": 13.9, "mean_absolute_difference_in_changes_between_members_as_percent_of_their_mean_size": 88.4}, "HISS against HSE06": {"on_each_member's_sign": {"agree": 4, "disagree": 0}, "on_each_pair's_order": {"agree": 5}, "mean_difference": 0.18, "mean_absolute_difference_as_percent_of_the_mean_size": 14.1, "mean_absolute_difference_in_changes_between_members_as_percent_of_their_mean_size": 101.8}, "r²SCAN against HSE06": {"on_each_member's_sign": {"agree": 4, "disagree": 0}, "on_each_pair's_order": {"disagree": 4}, "mean_difference": -0.275, "mean_absolute_difference_as_percent_of_the_mean_size": 21.6, "mean_absolute_difference_in_changes_between_members_as_percent_of_their_mean_size": 201.8}}}, {"quantity": "the classical barrier to capturing an electron, in eV, where the level is in the gap and the curves give one under 2.5", "methods_and_checks": ["DFT, in supercells of 120 to 224 sites, with the screened hybrid HSE06, r²SCAN with 1/ε∞ of exact exchange (DD-r²SCAN), the middle-range hybrid HISS and plain r²SCAN. Each has its own band edges and its own curves, along the line between the two charges' minima. A small v is a vacancy. These missed their lab check: half of 16 in HSE06 were 0.12 to 2.3 eV where the measured activation energy is under 0.09, so a high one doesn't show that the real capture is slow."], "members": [{"member": "(+2/+1)", "note": "Its own record has further notes. HSE06's is over 2.5."}, {"member": "(+1/0)", "note": "HSE06's is over 2.5."}, {"member": "(0/-1)", "note": "HSE06's, DD-r²SCAN's and r²SCAN's rest on an extended curve.", "HSE06": 0.03, "r²SCAN": 0.01}, {"member": "(-1/-2)", "note": "Its own record has further notes. DD-r²SCAN's rests on an extended curve.", "DD-r²SCAN": 0.01, "HISS": 0.01}]}, {"quantity": "the classical barrier to capturing a hole, in eV, where the level is in the gap and the curves give one under 2.5", "methods_and_checks": ["DFT, in supercells of 120 to 224 sites, with the screened hybrid HSE06, r²SCAN with 1/ε∞ of exact exchange (DD-r²SCAN), the middle-range hybrid HISS and plain r²SCAN. Each has its own band edges and its own curves, along the line between the two charges' minima. A small v is a vacancy. These missed their lab check: half of 16 in HSE06 were 0.12 to 2.3 eV where the measured activation energy is under 0.09, so a high one doesn't show that the real capture is slow."], "members": [{"member": "(+2/+1)", "note": "Its own record has further notes. HISS's rests on an extended curve.", "DD-r²SCAN": 0.01}, {"member": "(+1/0)", "note": "HSE06's, DD-r²SCAN's, HISS's and r²SCAN's rest on an extended curve.", "HSE06": 0.07, "DD-r²SCAN": 0.01, "HISS": 0.04}, {"member": "(0/-1)", "note": "HSE06's is over 2.5."}, {"member": "(-1/-2)", "note": "Its own record has further notes. HSE06's is over 2.5."}]}]}